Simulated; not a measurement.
{"formula": "PbZnMnF6", "space_group": "P-31c", "property": "refractive index and optical absorption", "method": {"name": "r²SCAN+U by independent particles, moved to HSE06's gap, without excitons, local fields, phonons or spin–orbit coupling", "program": "dft", "known_error": "We have no test on magnets, and in our tests on 54 other crystals with direct gaps over 1.2 eV, it missed the refractive index measured below the gap by 3% on average."}, "notes": ["In a magnet one shift for all transitions is crude, and those within an ion's own shell, which colour many such crystals, are missing. If p, d or f levels of Pb form a band edge, spin–orbit coupling mixes them, which can brighten a weak or forbidden transition, though not one that parity forbids.", "Spin–orbit coupling, which is left out, narrows the band gap by an estimated 0.31 eV, and may move the onsets by as much.", "The onsets share the error of HSE06's gap. In our tests on 44 magnetic insulators of 3d metals, HSE06 missed the measured gap, mostly an edge of absorption, by 0.7 eV on average, and was usually too wide.", "The remaining notes are on the crystal's structure and ground state.", "In our tests on five chlorides and bromides, the gap in r²SCAN with a U was up to 1.5 eV too narrow. We have tested no fluoride, whose gap may be several eV too narrow.", "With spin–orbit coupling a gap in r²SCAN+U is usually too narrow, so it needn't be nearer the real one than the gap without.", "r²SCAN+U can choose the wrong magnetic order, or give one to a crystal that really has none."], "caution": "The crystal's structure or ground state is in some doubt; see the notes after the results.", "values": {"refractive_index_at_long_wavelengths": 1.6, "electronic_permittivity": 2.57, "refractive_index_at_589_nm": 1.62, "birefringence_at_long_wavelengths": 0.001, "birefringence_at_589_nm": 0.0, "abbe_number": 43, "onset_of_direct_absorption_at_1_per_μm_eV": 5.14, "onset_above_band_gap_eV": 0.65, "onset_of_direct_absorption_at_10_per_μm_eV": 6.32, "direct_absorption_at_589_nm_per_μm": 0, "efficiency_of_an_ideal_solar_cell_0.5_μm_thick_by_direct_absorption_percent": 0.0}, "structure": {"cell": {"a": 5.47, "c": 10.389}, "sites": [["Pb", "2b", 0, 0, 0], ["Zn", "2c", "1/3", "2/3", 0.25], ["Mn", "2d", "2/3", "1/3", 0.25], ["F", "12i", 0.0116, 0.3695, 0.1422]], "relaxed_in": "r²SCAN+U (U = 1.7 eV on Mn)", "starting_structure": "a calculated one from the Alexandria database"}, "ground_state": {"method": "r²SCAN+U", "program": "dft", "energy_above_hull_meV_per_atom": 22, "magnetic_order": "ferromagnetic", "kind_of_order_is_decided_in_this_method": false}, "notes_on_the_results": {"notes": ["Every transition is moved up by 1.11 eV, which makes the least direct gap 4.70 eV, as in HSE06. The band gap in HSE06 is 4.49 eV, and without phonons nothing is absorbed between the two.", "The transition across r²SCAN+U's least direct gap, at Γ, is forbidden or nearly so: its Kane energy 2|p|²/m is under 0.01 eV. The first transition at that point whose mean Kane energy is 1 eV or more lies 1.63 eV higher.", "Direct absorption that is under 1 per μm, but can still matter in a thick piece, begins at the least direct gap of 4.70 eV.", "The polarisations' onsets lie close together: their spread, from where one reaches 1 per μm to where all do, is 0.07 eV.", "Up to 12 eV, the mean ε₂, smoothed by 0.1 eV, has peaks of 0.50 at 5.5 eV, 2.6 at 9.1 eV and 1.9 at 10.3 eV.", "The remaining notes are on the crystal's structure and ground state.", "The magnetic order is undecided, since the lowest states are too close to rank with confidence.", "The gap depends on the order: in r²SCAN+U and on the same k-points, another state, with opposed spins and no net moment, has a gap that is 0.18 eV wider."]}, "run_times": {"this_property": ["HSE06 single point with band energies (18 atoms, 32 k-points, bands at 1 k-point, spin-polarised): 77 s on 16 vCPUs (Intel Xeon).", "r²SCAN+U single point with independent-particle optics (18 atoms, 196 k-points, 155 bands, k·p interpolation between the k-points, spin-polarised): 1.7 min on 16 vCPUs (Intel Xeon).", "r²SCAN+U single point with independent-particle optics (18 atoms, 196 k-points, 1 k-point for the optics, 43 empty bands, spin-polarised): 31 s on 16 vCPUs (Intel Xeon).", "Together these used 55 vCPU-minutes."]}}